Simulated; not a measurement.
{"formula": "Sm4Ge3S12", "space_group": "R3c", "property": "band gap under pressure", "method": {"name": "r²SCAN, from cells of slightly less and more volume with the shape and atoms relaxed, at 0 K", "program": "our DFT code", "known_error": "In our tests of r²SCAN on nine mostly stiff crystals without moments, the gap's dE/d ln V was on average 1.0 eV from the measured one and its dE/dP 7 meV per GPa, though a soft crystal's error per GPa can be many times that; none of those tests used our PAW files with 4f in the core."}, "notes": ["With 4f held in the core, the band edges are those of the other electrons, and the real crystal may have a 4f level between them.", "The remaining notes are on the crystal's structure and ground state.", "Sm is calculated as trivalent, with its 4f electrons held in the core, so their moment and levels are left out. Its PAW file is pslibrary's, regenerated with an added f projector that was set by agreement with VASP.", "Sm's empty 4f level may really lie below the conduction band, and narrow the gap.", "The gap in r²SCAN is usually too narrow, unless a real 4f level lies inside it."], "caution": "Some of these results are doubtful; see the notes after them.", "values": {"gap_slope_with_pressure_meV_per_GPa": -9.3, "gap_slope_with_log_volume_eV": 0.53, "least_direct_gap_slope_with_log_volume_eV": -0.14, "hydrostatic_bulk_modulus_GPa": 56.8}, "structure": {"cell": {"a": 19.312, "c": 7.896}, "sites": [["Sm", "6a", 0, 0, 0], ["Sm", "18b", 0.0064, 0.2345, 0.2154], ["Ge", "18b", 0.1467, 0.4678, 0.3299], ["S", "18b", 0.0633, 0.3927, 0.5317], ["S", "18b", 0.0884, 0.2023, 0.505], ["S", "18b", 0.1231, 0.0592, 0.2498], ["S", "18b", 0.1516, 0.3789, 0.1637]], "relaxed_in": "r²SCAN", "starting_structure": "a calculated one from the Materials Project"}, "ground_state": {"method": "r²SCAN", "program": "our DFT code", "energy_above_hull_meV_per_atom": 0, "band_gap_eV": 2.37, "magnetic_order_without_4f_moments": "none"}, "notes_on_the_results": {"notes": ["With 2% less and more volume (steps of 0.02 in ln V), and the shape and atoms relaxed, the pressure changes by +1.19 and −1.08 GPa, which is a bulk modulus of 56.8 GPa. Each 1% of volume changes a by 0.37% and c by 0.27%.", "The r²SCAN gap changes by −12 meV when squeezed and by +9 meV when stretched, so dE/d ln V is 0.53 eV and dE/dP is −9.3 meV per GPa.", "The least direct gap changes by +1 meV when squeezed and by −5 meV when stretched, so its dE/d ln V is −0.14 eV and its dE/dP is 2.5 meV per GPa. The two sides differ, so that slope is rough.", "A slope of under 1 eV in the volume is within the method's error, so even its sign is unsure."]}, "run_times": {"this_property": ["Our DFT code, r²SCAN relaxation in a fixed cell, 5 runs (38 atoms, 54 k-points): from 32 s (3 steps) to 73 s (6 steps) on 16 vCPUs (AMD EPYC), summing to 4.7 min.", "Our DFT code, r²SCAN single point with band energies, 3 runs (38 atoms, 3×3×3 k-mesh, bands at 19 k-points): 23 to 26 s each on 16 vCPUs (AMD EPYC), summing to 72 s.", "Together these used 94 vCPU-minutes."]}}